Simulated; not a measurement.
{"series": "Al(N(CH3)2)3Cl* → Al(N(CH3)2)3* + Cl*, on the clean faces of conductors", "what_changes": "the face", "about": "These values are gathered from the members' own records, and the series may have further members that aren't given here. A pair of members is compared in the methods that have both. The methods disagree on it if two put it in opposite orders, each by more than any stated margin, and it's otherwise too close to tell if one is within that margin. Signs are counted likewise. A percentage is null where the mean size is within the margin. Agreement between methods doesn't show that they're right.", "quantities": [{"quantity": "the reaction's energy, in eV", "methods_and_checks": ["Plane-wave PAW DFT. rev-vdW-DF2 made the structures and vibrations, from starts that learned potentials proposed, and r²SCAN+rVV10, optB88-vdW and RPBE are single points on those structures. optB88-vdW is close kin to rev-vdW-DF2, so their agreement shows little, and RPBE has no dispersion, so it binds large fragments too weakly. A star marks what is adsorbed. Each fragment is alone in its cell on a clean face, where a film that grows is crowded and rough. Energies are electronic, with no zero-point energy unless they say so. Against 9 binding energies of H, O and small molecules on Ru, Rh and Ir, derived from measurements, the mean absolute error was 0.33 eV (29% of the mean size) in rev-vdW-DF2, 0.49 (43%) in r²SCAN+rVV10, 0.33 (29%) in optB88-vdW and 0.29 (25%) in RPBE. In rev-vdW-DF2, all of them were too strong. RPBE's error is mostly that of NH₃ and two alkanes, which it binds too weakly or not at all. In rev-vdW-DF2, 7 differences between them of over 0.2 eV (0.61 on average) were 25% off, and 100% had the right sign. So rev-vdW-DF2 missed our pass mark (0.2 eV and 25%, with differences under 50% off and 85% right in sign). Trends between faces are barely tested. No measured case had a halogen, a precursor or a large ligand, or was on Mo or a compound. In all 26 whole reactions that were checked against tabulated enthalpies (of metal halides, carbonyls and RuO₄), all four methods put the way from the gaseous precursor to the film too far uphill, by a mean 1.6 to 1.9 eV a molecule (47% to 57% of the mean size). Their spread doesn't show this error, and how it's shared among the steps is unknown."], "members": [{"member": "Al₃Sc(111)", "rev-vdW-DF2": 0.0, "r²SCAN+rVV10": 0.02, "optB88-vdW": 0.07, "RPBE": -0.3}, {"member": "Al₃Ta(110)", "rev-vdW-DF2": -0.28, "r²SCAN+rVV10": -0.29, "optB88-vdW": -0.22, "RPBE": -0.52}, {"member": "Al₃Ti(110)", "rev-vdW-DF2": -0.14, "r²SCAN+rVV10": -0.17, "optB88-vdW": -0.06, "RPBE": -0.36}, {"member": "CoAl(110)", "rev-vdW-DF2": -0.56, "r²SCAN+rVV10": -0.4, "optB88-vdW": -0.56, "RPBE": -0.93}, {"member": "D0₂₃-ZrAl₃(110)", "rev-vdW-DF2": -0.4, "r²SCAN+rVV10": -0.39, "optB88-vdW": -0.32, "RPBE": -0.61}, {"member": "IrAl(110)", "rev-vdW-DF2": -0.12, "r²SCAN+rVV10": -0.02, "optB88-vdW": -0.1, "RPBE": -0.52}, {"member": "NiAl(100)", "rev-vdW-DF2": -0.2, "r²SCAN+rVV10": -0.17, "optB88-vdW": -0.19, "RPBE": -0.57}, {"member": "NiAl(110)", "rev-vdW-DF2": -0.12, "r²SCAN+rVV10": -0.27, "optB88-vdW": -0.04, "RPBE": -0.32}, {"member": "Ni₂Al₃(10-11)", "rev-vdW-DF2": -0.36, "r²SCAN+rVV10": -0.28, "optB88-vdW": -0.38, "RPBE": -0.86}, {"member": "RhAl(110)", "rev-vdW-DF2": -0.21, "r²SCAN+rVV10": -0.12, "optB88-vdW": -0.21, "RPBE": -0.63}, {"member": "RuAl(100)", "rev-vdW-DF2": 0.14, "r²SCAN+rVV10": 0.23, "optB88-vdW": 0.12, "RPBE": -0.22}, {"member": "RuAl(110)", "rev-vdW-DF2": -0.33, "r²SCAN+rVV10": -0.34, "optB88-vdW": -0.21, "RPBE": -0.43}, {"member": "γ-TiAl(110)", "rev-vdW-DF2": 0.12, "r²SCAN+rVV10": 0.15, "optB88-vdW": 0.2, "RPBE": -0.05}, {"member": "η₂-CuAl(001)", "rev-vdW-DF2": 0.25, "r²SCAN+rVV10": 0.38, "optB88-vdW": 0.25, "RPBE": -0.23}, {"member": "θ-CuAl₂(001)", "rev-vdW-DF2": 0.34, "r²SCAN+rVV10": 0.4, "optB88-vdW": 0.32, "RPBE": -0.09}, {"member": "θ-CuAl₂(101)", "note": "Al(N(CH3)2)3Cl* moves an atom of the slab by 0.77 Å, so it doesn't simply lie on the face as that was cut.", "rev-vdW-DF2": -0.02, "r²SCAN+rVV10": -0.11, "optB88-vdW": -0.01, "RPBE": -0.35}]}, {"quantity": "the barrier, as the rise from the reactants to the highest of them, the top and the products, in eV"}]}